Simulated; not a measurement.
{"formula": "RuO4", "space_group": "C2/c", "property": "band gap", "method": {"name": "HSE06, without phonons or spin–orbit coupling, but for the values that name the coupling", "program": "dft"}, "notes": ["HSE06's band edges were sought on its k-mesh, at points where the ground state's bands lie at or near their edges, and where its own levels pointed to a narrower gap. So a place that symmetry doesn't fix is usually taken from those bands, and is only rough.", "Coordinates of k are in the reciprocal axes of the conventional cell."], "structure": {"cell": {"a": 9.106, "b": 4.285, "c": 8.239, "beta": 116.62}, "sites": [["Ru", "4e", 0, 0.2444, 0.25], ["O", "8f", 0.1188, 0.0171, 0.4272], ["O", "8f", 0.1197, 0.4715, 0.1918]], "relaxed_in": "r²SCAN+rVV10", "starting_structure": "a calculated one from the Materials Project"}, "values": {"band_gap_eV": 3.54, "gap_type": "indirect", "valence_top_at": "near k = (0.45, 0, 0.12)", "conduction_bottom_at": "zone-boundary point k = (1, 0, 0)", "least_direct_gap_eV": 3.62, "least_direct_gap_at": "zone-boundary point k = (1, 0, 0)", "band_gap_with_spin_orbit_eV": 3.54}, "ground_state": {"method": "r²SCAN+rVV10", "program": "dft", "energy_above_hull_meV_per_atom": 89, "band_gap_eV": 2.62, "magnetic_order": "none"}, "notes_on_the_results": {"notes": ["Spin–orbit coupling doesn't change the gap in r²SCAN on this structure, and so is taken not to change HSE06's."]}, "run_times": {"this_property": ["HSE06 single point with band energies (10 atoms, 64 k-points, bands at 1 k-point): 94 s on 16 vCPUs (Intel Xeon).", "r²SCAN single point, 2 runs (10 atoms): 3 s (64 k-points) and 8 s (288 k-points) on 4 vCPUs (AMD EPYC).", "r²SCAN single point with band energies, 3 runs (10 atoms, 64 k-points): from 4 s (bands at 38 k-points) to 9 s (bands at 131 k-points) on 4 vCPUs (AMD EPYC), summing to 17 s.", "r²SCAN+SOC single point with band energies (10 atoms, 64 k-points, with a search for the band edges): 2.4 min on 16 vCPUs (Intel Xeon).", "Together these used 66 vCPU-minutes.", "Of these, the runs added for a study of the band edges with spin–orbit coupling used 41 vCPU-minutes."]}}